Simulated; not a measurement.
{"formula": "CoMnS4", "space_group": "P2_1/c", "property": "Bader charges", "method": {"name": "r²SCAN, with Bader's analysis of the density", "program": "our DFT code", "known_error": "In our tests on over 100 crystals, our DFT code's and VASP's mean charges of an element differed by 0.01 e in the median, and by about 0.3 e at most, in perchlorates, where our DFT code's match a calculation with all the electrons."}, "notes": ["A Bader charge is not an oxidation state: in a salt it's usually smaller, and in an alloy it also counts how the atoms share the space.", "Our own script averages the atoms' charges, and gives any maximum of the density on a bond between two like atoms of a non-metal or metalloid to those atoms.", "Electrons between the atoms, as in an electride, count as an atom's unless the density has a maximum there.", "The remaining notes are on the crystal's structure and ground state.", "Without a U, r²SCAN can turn an insulating sulfide or selenide with moments into a metal, as r²SCAN did GaV₄S₈ in our tests, though most such metals had no gap in HSE06 either.", "r²SCAN can give a metal moments that are too large, or that the real one lacks, and can choose the wrong order."], "structure": {"cell": {"a": 5.804, "b": 5.886, "c": 5.863, "beta": 90.15}, "sites": [["Co", "2a", 0, 0, 0], ["Mn", "2d", 0.5, 0, 0.5], ["S", "4e", 0.0941, 0.1079, 0.3933], ["S", "4e", 0.385, 0.5968, 0.4045]], "relaxed_in": "r²SCAN", "starting_structure": "a calculated one from the Alexandria database"}, "values": {"mean_charges_e": {"Co": 0.88, "Mn": 1.27, "S": -0.54}, "mean_basin_volumes_Å3": {"Co": 10.7, "Mn": 11.0, "S": 19.6}}, "ground_state": {"method": "r²SCAN", "program": "our DFT code", "energy_above_hull_meV_per_atom": 77, "magnetic_order": "ferrimagnetic"}, "run_times": {"this_property": ["Our DFT code, r²SCAN single point with Bader charges (12 atoms, 432 k-points, spin-polarised): 81 s on 16 vCPUs (Intel Xeon)."]}}